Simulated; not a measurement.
{"formula": "K3Rh3NpS8", "space_group": "R-3m", "property": "band gap", "method": {"name": "HSE06, without phonons or spin–orbit coupling", "program": "dft", "known_error": "We have no test on such magnets, and in our tests on four magnetic dioxides of actinides HSE06 missed the measured gap by 0.3 eV on average."}, "notes": ["Whether the gap is direct is judged in the zone of the magnetic cell, which is twice as large as the crystal's primitive cell and folds its bands.", "Spin–orbit coupling, which is left out, splits a partly filled f shell, and may change this gap markedly.", "The remaining notes are on the crystal's structure and ground state.", "A partly filled 5f shell has several states in r²SCAN, and a calculation can end in one that is up to 0.1 eV per atom above the lowest, with another gap and another ranking of the magnetic orders.", "The ground state's moments on neptunium are the spins alone, without the orbital moments that spin–orbit coupling brings. The real moments on neptunium, and their order, may be quite different, or they may vanish.", "r²SCAN puts the filled 5f levels of neptunium too high and the empty ones too low, so the real gap may be much wider than r²SCAN's.", "r²SCAN can choose the wrong magnetic order, or give one to a crystal that really has none."], "caution": "Some of these results are doubtful; see the notes after them.", "values": {"band_gap_eV": 2.03, "gap_type": "direct", "least_direct_gap_eV": 2.03, "band_gap_with_spin_orbit_eV": null}, "structure": {"cell": {"a": 7.219, "c": 21.802}, "sites": [["K", "9d", 0.5, 0, 0.5], ["Rh", "9e", 0.5, 0, 0], ["Np", "3a", 0, 0, 0], ["S", "6c", 0, 0, 0.2787], ["S", "18h", 0.1508, 0.8492, 0.6028]], "relaxed_in": "r²SCAN", "starting_structure": "a calculated one from the Alexandria database"}, "ground_state": {"method": "r²SCAN", "program": "dft", "energy_above_hull_meV_per_atom": 47, "band_gap_eV": 0.82, "band_gap_with_spin_orbit_eV": 0.85, "magnetic_order": "antiferromagnetic"}, "notes_on_the_results": {"notes": ["HSE06's state is the lower of two that were found with the d or f orbitals filled differently, by 8 meV per atom.", "HSE06 with spin–orbit coupling isn't set up here for magnets. The change that the coupling makes in r²SCAN would leave a gap of 2.05 eV, but what it does to this partly filled shell there needn't hold in HSE06."]}, "run_times": {"this_property": ["HSE06 single point with band energies, 2 runs (30 atoms, 15 k-points, bands at 5 k-points, spin-polarised): 8.1 to 16 min each on 32 vCPUs (Intel Xeon).", "PBEsol+U single point, 2 runs (30 atoms, 4 k-points, spin-polarised): 45 to 66 s each on 4 vCPUs (Intel Xeon).", "PBEsol+U search for the lowest filling of the orbitals (30 atoms, 4 k-points, spin-polarised, light settings): 15 min on 4 vCPUs (Intel Xeon).", "Together these used 14 vCPU-hours."]}}